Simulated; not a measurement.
{"formula": "Ag5Te4", "space_group": "I4/m", "property": "relaxed structure and formation energy", "method": {"name": "r²SCAN", "program": "dft", "known_error": "On compounds other than oxides and halides in our tests, it missed measured formation enthalpies by 0.06 eV per atom and volumes by 1.6% on average. Its competing phases and elements may have used any of our builds. Put on one zero, their energies agreed within 0.13 meV per atom in nine of ten, but about one magnetic run in fifty ended in another state."}, "notes": ["A learned potential took the relaxation's first steps, and DFT finished it. No distortion of lower symmetry was looked for, except any that an order of spins or orbitals brings, so the crystal may be unstable against one.", "The values with spin–orbit coupling rest on a further run, with no atom moved. All the others leave it out.", "The hull is built from a list of measured and predicted phases of these elements, in the same method. Most of those were relaxed by a learned potential and then loosely by DFT, which in a few left the potential's cell as it was.", "In our tests the cohesive energies of 22 transition metals missed by 0.4 eV per atom on average, and a compound carries its elements' errors in proportion.", "The states at the Fermi level are averaged over about 0.1 eV.", "A label such as Ag1 counts that element's sites, in the structure's order.", "The formation energy is relative to fcc Ag and trigonal Te.", "Our list of phases has no other structure of this formula, so none was compared."], "structure": {"cell": {"a": 10.123, "c": 4.33}, "sites": [["Ag", "2a", 0, 0, 0], ["Ag", "8h", 0.3255, 0.3798, 0], ["Te", "8h", 0.0571, 0.2786, 0]], "relaxed_in": "r²SCAN", "before_relaxation": {"source": "a calculated one from the Alexandria database", "space_group": "I4/m", "cell": {"a": 10.058, "c": 4.378}, "sites": [["Ag", "2a", 0, 0, 0], ["Ag", "8h", 0.3268, 0.3731, 0], ["Te", "8h", 0.0525, 0.2845, 0]]}}, "values": {"formation_energy_eV_per_atom": -0.009, "energy_above_hull_meV_per_atom": 77, "cohesive_energy_eV_per_atom": 2.61, "band_gap_eV": 0.0, "states_at_fermi_level_per_eV_per_atom": 0.46, "unenhanced_sommerfeld_coefficient_mJ_per_K2_per_mol_of_atoms": 1.08, "density_g_per_cm3": 7.86, "volume_Å3_per_atom": 24.65, "magnetic_order": "none", "formation_energy_with_spin_orbit_eV_per_atom": -0.014, "band_gap_with_spin_orbit_eV": 0.0, "states_at_fermi_level_with_spin_orbit_per_eV_per_atom": 0.4, "dimensions_of_bonding": 3, "is_polar": false, "nearest_neighbours_Å": {"Ag–Te": 2.88}, "neighbours": {"Ag1": "4 Te at 2.88 Å and 8 Ag at 3.05 Å", "Ag2": "5 Te (1 at 2.90, 2 at 2.95 and 2 at 3.00 Å) and 4 Ag (2 at 3.03 and 2 at 3.05 Å)", "Te": "6 Ag at 2.88 to 3.00 Å"}, "lowest_mixture_of_other_formulas": [{"formula": "Ag2Te", "space_group": "P2_1/c", "share_of_atoms": 0.833, "formation_energy_eV_per_atom": -0.103, "structure_is_from": "our own calculations"}, {"formula": "Te", "share_of_atoms": 0.167}], "energy_above_that_mixture_meV_per_atom": 77}, "notes_on_the_results": {"notes": ["Through its 4 Te, Ag1 shares edges with 8 Ag, and corners with 4 Ag (Ag–Te–Ag 122°). Through its 5 Te, Ag2 shares edges with 8 Ag, and corners with 9 Ag (Ag–Te–Ag 122 to 133°).", "No lower state came from starting with parallel or opposed spins."]}, "run_times": {"relaxation_and_ground_state": ["The learned potential PET-MAD, first guess at the structure, which DFT may not use (9 atoms): 10 s on 4 vCPUs (Intel Xeon).", "r²SCAN single point, 8 runs (9 atoms): from 7 s (160 k-points, light settings) to 38 s (160 k-points, spin-polarised, light settings) on 4 vCPUs, summing to 2.0 min.", "r²SCAN single point, 3 runs (spin-polarised, light settings): from 6 s (9 atoms, 160 k-points) to 29 s (18 atoms, 80 k-points) on 16 vCPUs, summing to 44 s.", "r²SCAN single point (18 atoms, 96 k-points, spin-polarised, light settings): 3 s on one H100 GPU.", "r²SCAN relaxation (9 atoms, 180 k-points, 6 steps): 34 s on 4 vCPUs (Intel Xeon Platinum 8488C).", "r²SCAN single point with band energies (9 atoms, 192 k-points, bands at 166 k-points): 78 s on 4 vCPUs (Intel Xeon Platinum 8488C).", "r²SCAN single point with density of states (9 atoms, 81 k-points, 648-point k-mesh for the density of states): 13 s on 4 vCPUs (AMD EPYC 9R45).", "r²SCAN+SOC single point with density of states (9 atoms, 81 k-points, 648-point k-mesh for the density of states): 34 s on 4 vCPUs (AMD EPYC 9R05).", "Together these used 31 vCPU-minutes and 3 s of an H100."]}}